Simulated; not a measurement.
{"step": "Zn(N(CH3)2)(C2H5)* → Zn(N(CH3)2)* + C2H5*", "face": "W(110)", "about": "Part of a network of reactions for the thermal atomic layer deposition of W on itself. The slab was cut from the crystal at rev-vdW-DF2's lattice (a = 3.172 Å), and is 6.7 Å thick, with its lowest 50% of atoms held. In rev-vdW-DF2's tests of this slab with Cl, CO and an adatom, a finer k-mesh than the energies' moved an energy of adsorption by up to 0.04 eV (2.1%), a wider cell (where the site was the same) by 0.010 eV (0.5%), and more held layers by 0.02 eV (0.8%), where the percentages are of those energies' mean size.", "method": "Plane-wave PAW DFT in our DFT code. rev-vdW-DF2 made the structures and vibrations, from starts that learned potentials proposed, and r²SCAN+rVV10, optB88-vdW and RPBE are single points on those structures. optB88-vdW is close kin to rev-vdW-DF2, so their agreement shows little, and RPBE has no dispersion, so it binds large fragments too weakly. A star marks what is adsorbed. Each fragment is alone in its cell on a clean face, where a film that grows is crowded and rough. Energies are electronic, with no zero-point energy unless they say so. The slab is W64, with its lowest 32 atoms held, in a cell of 1.14 nm² by 25 Å, with a dipole correction. Its k-mesh is 3×3 for structures and 3×3 for energies, which are extrapolated from a Gaussian smearing of 0.2 eV. Each energy had a search for lower electronic states. rev-vdW-DF2's also tested for a magnet, and the other methods have spin only where it found one. Wavenumbers are with the slab held still, so by the reduced mass the stretch of a bond to one of its atoms is too low, by up to about half where that atom is much the lighter. Reactants and products are each at their lowest found, and apart, from runs that aren't among those timed here. Free molecules and solids were relaxed in rev-vdW-DF2 too, in cells and meshes of their own, and each method has one cutoff for them and the slab. Atoms count as bonded within 1.22 times the sum of their covalent radii plus 0.1 Å, and hollows of different stacking aren't told apart.", "search": "The learned potential PET-MAD began 18 scans and 40 guesses with the bonds half made, and refined the lowest, which it also tried at 24 other places. Another learned potential climbed from 32 copies of the lowest tops. DFT tried 4 of the lowest paths, and a lower one may exist. Moves between sites and conformers are taken to be faster than the step. One calculator jumped between all these structures, which is the likely cause of any warning on its trajectory's energy.", "known_errors": ["Against 15 barriers of small molecules on Ru, Rh, Ir and NiAl, derived from measurements (three are those of functionals that match molecular beams, one of them RPBE), the mean absolute error was 0.41 eV (46% of the mean size) in rev-vdW-DF2, 0.50 (55%) in r²SCAN+rVV10, 0.35 (39%) in optB88-vdW and 0.16 (18%) in RPBE. On average rev-vdW-DF2 put the 7 from the gas 0.56 eV (77%) too low, the 5 splittings on the surface 0.29 eV (31%) too low and the 3 recombinations 0.28 eV (22%) too high. In rev-vdW-DF2, 29 differences between them of over 0.2 eV (0.87 on average) were 58% off, and 86% had the right sign. So rev-vdW-DF2 missed our pass mark (0.2 eV and 25%, with differences under 50% off and 85% right in sign). RPBE met it. Trends between faces are barely tested. No measured case had a halogen, a precursor or a large ligand, or was on Mo or a silicide.", "In all 26 whole reactions that were checked against tabulated enthalpies (of metal halides, carbonyls and RuO₄), all four methods put the way from the gaseous precursor to the film too far uphill, by a mean 1.6 to 1.9 eV a molecule (47% to 57% of the mean size). Their spread doesn't show this error, and how it's shared among the steps is unknown.", "A random 162 steps were searched again on PET-MAD alone, about three times as hard and from another seed. In rev-vdW-DF2 its top was over 0.1 eV lower (about 14% of a typical barrier) in 24, and that much higher in 11. Only 10 of the lower ones were converged saddles that lead to the products, and those were at most 0.5 eV lower.", "As a test of the program alone, VASP made r²SCAN+rVV10 single points on the same structures for 1099 steps of smaller fragments without spin. Its barriers differed from our DFT code's by a mean 0.004 eV (0.6% of their mean size), and by at most 0.03."], "outcome": "The top is a saddle that was converged on DFT's forces, with a negative curvature along its mode. DFT relaxations from its two sides gave the structures before and after it. Those could stop at 0.05 eV/Å, so either may be a shelf and no true minimum.", "top_above_the_reactants_eV": {"rev-vdW-DF2": 0.32, "r²SCAN+rVV10": 0.34, "optB88-vdW": 0.38, "RPBE": 0.76, "range": "0.44 eV, 98% of their mean size (0.06 eV without RPBE)"}, "top_above_the_free_molecule_eV": {"rev-vdW-DF2": -2.46, "r²SCAN+rVV10": -2.87, "optB88-vdW": -2.44, "RPBE": -0.65, "range": "2.22 eV, 105% of their mean size (0.43 eV without RPBE)", "signs": "agree"}, "reaction_energy_eV": {"rev-vdW-DF2": -0.74, "r²SCAN+rVV10": -0.85, "optB88-vdW": -0.57, "RPBE": -0.35, "range": "0.50 eV, 80% of their mean size (0.28 eV without RPBE)", "signs": "agree"}, "rates": {"about": "By transition-state theory, at kT/h over the highest in free energy of the top and the two sides, with no tunnelling, diffusion or count of equivalent paths. Where two fragments meet, a constant is per site, and is to be multiplied by both coverages. The adsorbate's atoms vibrate harmonically on a rigid slab, with imaginary modes and those under 50 cm⁻¹ raised to that, which understates the entropy of what is loosely bound.", "°C": [200, 300, 400], "forward": {"rev-vdW-DF2_zero_point_change_to_the_top_eV": -0.05, "rev-vdW-DF2_prefactor_over_the_top_at_300_°C_per_s": "2.1e+11", "log10_rate_constant_per_s": {"rev-vdW-DF2": [8.5, 9.0, 9.3], "r²SCAN+rVV10": [8.3, 8.8, 9.2], "optB88-vdW": [7.8, 8.4, 8.8], "RPBE": [3.8, 5.1, 6.0], "range": [4.7, 3.9, 3.3], "range_without_RPBE": [0.7, 0.6, 0.5]}}, "backward": {"rev-vdW-DF2_zero_point_change_to_the_top_eV": 0.01, "rev-vdW-DF2_prefactor_over_the_top_at_300_°C_per_s": "7.8e+12", "log10_rate_constant_per_s": {"rev-vdW-DF2": [1.5, 3.5, 4.9], "r²SCAN+rVV10": [0.2, 2.4, 4.0], "optB88-vdW": [2.6, 4.4, 5.7], "RPBE": [1.0, 3.1, 4.6], "range": [2.4, 2.0, 1.7], "range_without_RPBE": [2.4, 2.0, 1.7]}}, "from_the_gas": {"about": "Of an ideal gas that is trapped at every collision, and then either leaves or takes this step, on 15 sites a nm².", "collisions_per_site_and_s_at_10_Pa": [6900.0, 6200.0, 5800.0], "log10_chance_per_collision": {"rev-vdW-DF2": [0.0, 0.0, 0.0], "r²SCAN+rVV10": [0.0, 0.0, 0.0], "optB88-vdW": [0.0, 0.0, 0.0], "RPBE": [-0.3, -1.2, -1.9], "range": [0.3, 1.2, 1.9], "range_without_RPBE": [0.0, 0.0, 0.0]}}}, "in_rev-vdW-DF2": {"apart": {"Zn(N(CH3)2)(C2H5)*": "Zn to 3 W; N to 1 W", "Zn(N(CH3)2)*": "Zn to 4 W; N to 1 W", "C2H5*": "C to 3 W; H to 1 W (×3); C to 1 W"}, "along_the_path": {"before": {"eV_against_the_top_on_the_structures_mesh": -0.13, "parting_Zn1–C2_Å": 2.23, "bonded": "Zn to 4 W; C to 1 W; N to 1 W"}, "top": {"eV_against_the_top_on_the_structures_mesh": 0.0, "parting_Zn1–C2_Å": 2.67, "bonded": "Zn to 4 W; C to 1 W; H to 1 W; N to 1 W"}, "after": {"eV_against_the_top_on_the_structures_mesh": -0.85, "parting_Zn1–C2_Å": 3.5, "bonded": "Zn to 4 W; C to 3 W; H to 1 W (×3); C to 1 W; N to 1 W"}}, "at_the_top": {"bonds_to_the_slab_Å": {"Zn1–W(s)": [2.59, 2.69, 2.87, 2.99], "C2–W(s)": [2.37], "H8–W(s)": [2.13], "N13–W(s)": [2.19]}, "own_bonds_Å": {"C2–C5": 1.53, "Zn1–N13": 2.12, "C9–N13": 1.48, "N13–C14": 1.48}, "bader_charge_e": -0.71, "bader_charges_e": {"Zn1": 0.25, "C2": -0.34, "C5": -0.02, "C9": 0.3, "N13": -1.09, "C14": 0.3}, "work_function_eV": {"clean": 5.02, "with_it": 4.06}, "d_band_centre_of_the_bonded_atoms_when_clean_eV": 0.0, "largest_move_of_a_slab_atom_Å": 0.2, "wavenumbers_cm-1": "182i 65 79 94 114 127 149 168 175 214 247 263 274 292 294 340 359 489 544 849 889 925 964 998 1064 1096 1105 1133 1159 1179 1322 1364 1368 1375 1391 1406 1419 1423 1436 1498 2559 2728 2823 2849 2866 2912 2915 2916 2969 2994 2995", "structure_Å": "Zn1 0.00 0.00 2.01; C2 1.94 1.82 2.23; H3 1.15 1.57 2.99; H4 2.00 2.92 2.35; C5 3.23 1.20 2.76; H6 3.54 1.65 3.72; H7 3.15 0.11 2.89; H8 4.16 1.38 2.14; C9 -1.40 2.51 3.14; H10 -1.17 2.28 4.20; H11 -0.57 3.07 2.70; H12 -2.29 3.16 3.12; N13 -1.66 1.27 2.39; C14 -2.72 0.53 3.10; H15 -3.68 1.08 3.04; H16 -2.87 -0.47 2.67; H17 -2.46 0.42 4.17; W(s) 1.88 -1.23 0.03; W(s) 1.09 1.47 0.05; W(s) -0.88 -1.29 -0.05; W(s) -1.74 1.39 0.20; W(s) 3.78 1.38 0.04"}}, "notes": ["No barrier was sought between the gas and its adsorbed state."], "run_times": ["a search for a fragment's poses with the learned potential PET-MAD (81 atoms): 573 s on 16 vCPUs (AMD EPYC).", "a search for a step's saddles with the learned potential PET-MAD (81 atoms): 901 s on 16 vCPUs (AMD EPYC).", "rev-vdW-DF2 search for a saddle and its ends in our DFT code, with the learned potential PET-MAD choosing the steps, 2 runs (81 atoms): 913 to 974 s each on 16 vCPUs (AMD EPYC).", "rev-vdW-DF2 relaxation of a slab in our DFT code (64 atoms): 78 s on 16 vCPUs (Intel Xeon).", "rev-vdW-DF2 single point on a slab in our DFT code, with a search for lower electronic states, 3 runs (64 to 81 atoms): 122 to 343 s each on 16 vCPUs (AMD EPYC, Intel Xeon).", "r²SCAN+rVV10 single point on a slab in our DFT code, with a search for lower electronic states, 2 runs (64 to 81 atoms): 125 to 151 s each on 16 vCPUs (AMD EPYC).", "optB88-vdW single point on a slab in our DFT code, with a search for lower electronic states, 2 runs (64 to 81 atoms): 45 to 255 s each on 16 vCPUs (AMD EPYC, Intel Xeon).", "RPBE single point on a slab in our DFT code, with a search for lower electronic states, 2 runs (64 to 81 atoms): 29 to 52 s each on 16 vCPUs (AMD EPYC).", "searches for saddles and their ends with a learned potential, and not DFT (81 atoms): 23 s on one shared H100.", "rev-vdW-DF2 force constants of an adsorbate by finite differences in our DFT code, 3 runs (81 atoms): 836 to 2,562 s each on 16 vCPUs (AMD EPYC, Intel Xeon)."]}